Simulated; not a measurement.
{"formula": "MgSc2HfO6", "space_group": "R3", "property": "Seebeck coefficient against doping and temperature", "of": {"carriers": "holes"}, "method": {"name": "Boltzmann equation at a constant relaxation time, on HSE06's bands with spin–orbit coupling, as our own script fitted them to its levels and r²SCAN's", "program": "The DFT code and BoltzTraP2 26.3.1", "known_error": "In our only tests with gaps over 1 eV in r²SCAN, on three oxides and TiCoSb, whose gaps reach 2.2 eV, it fell short of all 14 measured coefficients, typically by a third."}, "notes": ["BoltzTraP2 interpolated the bands from 312 k-points that symmetry leaves distinct, and misses further points near the edges by about 1 meV.", "Each mass is that of one parabolic band with as many holes and the same conductivity or Seebeck coefficient.", "The values without an axis are for grains of all orientations side by side.", "While one sign of carrier conducts, the coefficient depends on how the relaxation time changes with energy, and not on its length. The second set of values has scattering in proportion to the density of states, which in doped crystals missed measurements by more, nearly always falling short, and sometimes had the wrong sign.", "Doping only moves the Fermi level in the static crystal's bands, which is crude at 10²¹ per cm³. Phonon drag and polarons are left out, and whether the crystal can be so doped or so heated isn't calculated.", "The remaining notes are on the crystal's structure and ground state.", "The gap in r²SCAN is typically 20 to 30% too narrow, by our tests."], "caution": "Some of these results are doubtful; see the notes after them.", "values": {"net_doping_per_cm3": [1e+18, 1e+19, 1e+20, 1e+21], "seebeck_coefficient_microvolt_per_K": {"300 K": [800, 601, 405, 220], "600 K": [874, 675, 477, 280], "900 K": [901, 703, 504, 306]}, "seebeck_coefficient_with_scattering_by_density_of_states_microvolt_per_K": {"300 K": [692, 494, 299, 129], "600 K": [820, 621, 424, 234], "900 K": [875, 677, 479, 283]}, "seebeck_coefficient_by_axis_microvolt_per_K": {"a": {"300 K": [781, 583, 387, 204], "600 K": [866, 667, 469, 273], "900 K": [898, 700, 502, 304]}, "c": {"300 K": [831, 632, 435, 244], "600 K": [884, 686, 488, 289], "900 K": [904, 706, 508, 308]}}, "conductivity_over_relaxation_time_1e18_per_ohm_m_s": {"300 K": [0.0052, 0.052, 0.51, 4.8], "600 K": [0.0037, 0.037, 0.36, 3.5], "900 K": [0.0029, 0.029, 0.29, 2.8]}, "conductivity_over_relaxation_time_by_axis_1e18_per_ohm_m_s": {"a": {"300 K": [0.0049, 0.049, 0.48, 4.3], "600 K": [0.0031, 0.031, 0.31, 3.0], "900 K": [0.0024, 0.024, 0.24, 2.3]}, "c": {"300 K": [0.0057, 0.057, 0.57, 5.8], "600 K": [0.0048, 0.048, 0.48, 4.7], "900 K": [0.0039, 0.038, 0.38, 3.8]}}, "fermi_level_below_the_valence_band_top_eV": {"300 K": [-0.17, -0.11, -0.05, 0.02], "600 K": [-0.41, -0.29, -0.17, -0.05], "900 K": [-0.67, -0.49, -0.31, -0.13]}, "conductivity_mass_in_electron_masses": {"300 K": [5.5, 5.5, 5.5, 5.9], "600 K": [7.7, 7.7, 7.7, 8.0], "900 K": [9.8, 9.8, 9.9, 10]}, "seebeck_mass_in_electron_masses": {"300 K": [11, 11, 11, 11], "600 K": [9.5, 9.5, 9.5, 9.3], "900 K": [7.8, 7.8, 7.8, 7.7]}, "highest_power_factor_over_relaxation_time_1e10_W_per_m_K2_s": {"300 K": 23, "600 K": 28, "900 K": 26}, "doping_at_that_power_factor_per_cm3": {"300 K": 1e+21, "600 K": 1e+21, "900 K": 1e+21}, "seebeck_coefficient_at_that_power_factor_microvolt_per_K": {"300 K": 220, "600 K": 280, "900 K": 306}, "gap_of_these_bands_eV": 6.34}, "structure": {"cell": {"a": 5.311, "c": 14.216}, "sites": [["Mg", "3a", 0, 0, 0], ["Sc", "3a", 0, 0, 0.2129], ["Sc", "3a", 0, 0, 0.7102], ["Hf", "3a", 0, 0, 0.5005], ["O", "9b", 0.0061, 0.3057, 0.1057], ["O", "9b", 0.0371, 0.6669, 0.2709]], "relaxed_in": "r²SCAN", "starting_structure": "a calculated one from the Alexandria database"}, "ground_state": {"method": "r²SCAN", "program": "dft", "energy_above_hull_meV_per_atom": 49, "magnetic_order": "none"}, "notes_on_the_results": {"notes": ["The holes are so heavy that they may hop rather than move in bands, which the calculation assumes.", "The bands are r²SCAN's, corrected by a fit to HSE06's own levels at 40 k-points. Near the edges the fit misses a point that is left out of it by about 3 meV, on average.", "The bands have a gap of 6.34 eV, against a gap of 5.10 eV in r²SCAN with spin–orbit coupling.", "Within 0.3 eV of their top, the valence bands have maxima at Γ (one valley, shared by 2 bands), at a point near k = (0.36, 0.18, 0.29) (6 valleys, in one spin–orbit branch, 0.04 eV lower), at a point near k = (0.4, 0.17, 0.31) (6 valleys, in one spin–orbit branch, 0.06 eV lower), at Γ (one valley, 0.07 eV lower) and further off at other points. Here k is in the reciprocal axes of the conventional cell. Valleys with a barrier of under 15 meV between them count as one. Where the coupling parts the spins, a valley that is named for a point may lie beside it.", "The highest power factor is sought among the dopings of 10¹⁷ to 10²¹ per cm³ that give the coefficient the carriers' own sign, and leave the Fermi level within 0.5 eV of the gap. At 300, 600 and 900 K it is still rising at one of those limits."]}, "run_times": {"this_property": ["r²SCAN+SOC single point with band energies, 7 runs (10 atoms, 98 k-points): from 8 s (bands at 10 k-points) to 42 s (bands at 96 k-points) on 16 vCPUs (Intel Xeon), summing to 2.6 min.", "Gaussian-process model of a hybrid's correction to the bands, 3 runs: 2 to 3 s each on 4 vCPUs (AMD EPYC), summing to 8 s.", "HSE06+SOC single point with band energies, 2 runs (10 atoms, 50 k-points, light settings): 3.1 min (bands at 18 k-points) and 3.7 min (bands at 12 k-points) on 16 vCPUs (Intel Xeon).", "BoltzTraP2, band interpolation and Boltzmann transport (10 atoms, 22 bands, 312 irreducible k-points): 17 s on 4 vCPUs (AMD EPYC).", "BoltzTraP2, band interpolation and search for valleys (10 atoms, 22 bands, 312 irreducible k-points): 6 s on 4 vCPUs (AMD EPYC).", "Together these used 2.5 vCPU-hours."]}}